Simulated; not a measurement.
{"fragment": "IrCp", "formula": "IrC5H5", "abbreviations": {"Cp": "cyclopentadienyl, C5H5"}, "face": "Ir(211)", "about": "Part of a network of reactions for the thermal atomic layer deposition of Ir on itself. The slab was cut from the crystal at rev-vdW-DF2's lattice (a = 3.859 Å), and is 8.5 Å thick, with its lowest 50% of atoms held. It has (111) terraces three atoms wide, between (100) steps. In rev-vdW-DF2's tests of this slab with Cl, CO and an adatom, a finer k-mesh than the energies' moved an energy of adsorption by up to 0.008 eV (0.4%), a wider cell (where the site was the same) by 0.009 eV (0.5%), and more held layers by 0.02 eV (1.2%), where the percentages are of those energies' mean size.", "method": "Plane-wave PAW DFT. rev-vdW-DF2 made the structures and vibrations, from starts that learned potentials proposed, and r²SCAN+rVV10, optB88-vdW and RPBE are single points on those structures. optB88-vdW is close kin to rev-vdW-DF2, so their agreement shows little, and RPBE has no dispersion, so it binds large fragments too weakly. A star marks what is adsorbed. Each fragment is alone in its cell on a clean face, where a film that grows is crowded and rough. Energies are electronic, with no zero-point energy unless they say so. The slab is Ir72, with its lowest 36 atoms held, in a cell of 1.09 nm² by 25 Å, with a dipole correction. Its k-mesh is 2×2 shifted for structures and 3×3 shifted for energies, which are extrapolated from a Gaussian smearing of 0.2 eV. Each energy had a search for lower electronic states. rev-vdW-DF2's also tested for a magnet, and the other methods have spin only where it found one. Free molecules and solids were relaxed in rev-vdW-DF2 too, in cells and meshes of their own, and each method has one cutoff for them and the slab. Atoms count as bonded within 1.22 times the sum of their covalent radii plus 0.1 Å, and hollows of different stacking aren't told apart. Wavenumbers are with the slab held still, so by the reduced mass the stretch of a bond to one of its atoms is too low, by up to about half where that atom is much the lighter.", "search": "The learned potential PET-MAD relaxed 112 starts, which were made by docking it at random sites. It then tried 96 changes to the lowest. Another learned potential relaxed 144 more starts. DFT relaxed 5 of the proposed structures.", "known_errors": ["Against 9 binding energies of H, O and small molecules on Ru, Rh and Ir, derived from measurements, the mean absolute error was 0.33 eV (29% of the mean size) in rev-vdW-DF2, 0.49 (43%) in r²SCAN+rVV10, 0.33 (29%) in optB88-vdW and 0.29 (25%) in RPBE. In rev-vdW-DF2, all of them were too strong. RPBE's error is mostly that of NH₃ and two alkanes, which it binds too weakly or not at all. In rev-vdW-DF2, 7 differences between them of over 0.2 eV (0.61 on average) were 25% off, and 100% had the right sign. So rev-vdW-DF2 missed our pass mark (0.2 eV and 25%, with differences under 50% off and 85% right in sign). Trends between faces are barely tested. No measured case had a halogen, a precursor or a large ligand, or was on Mo or a compound.", "In all 26 whole reactions that were checked against tabulated enthalpies (of metal halides, carbonyls and RuO₄), all four methods put the way from the gaseous precursor to the film too far uphill, by a mean 1.6 to 1.9 eV a molecule (47% to 57% of the mean size). Their spread doesn't show this error, and how it's shared among the steps is unknown.", "A random 75 early fragments were searched again, about three times as hard and from another seed. In rev-vdW-DF2 that found a state over 0.1 eV lower (3% of a mean formation energy) in 6 of them, by at most 0.8 eV. The larger ones among them had had about 50 to 65 starts on PET-MAD, where later ones have 112."], "first_starts_that_became_something_else_on_PET-MAD": {"Ir(cyclo[CCHCHCHCH])* + H*": 1}, "formation_energy_eV": {"reaction": "Ir(solid) + 5 CH4(g) → Ir(Cp)* + 7.5 H2(g)", "rev-vdW-DF2": 3.7, "r²SCAN+rVV10": 4.12, "optB88-vdW": 3.78, "RPBE": 5.31, "range": "1.61 eV, 38% of their mean size (0.42 eV without RPBE)", "signs": "agree"}, "in_rev-vdW-DF2": {"bonded": "Ir to 5 Ir; C to 1 Ir (×3)", "bonds_to_the_slab_Å": {"Ir1–Ir(s)": [2.58, 2.6, 2.63, 2.73, 2.73], "C6–Ir(s)": [2.21], "C8–Ir(s)": [2.22], "C10–Ir(s)": [2.15]}, "own_bonds_Å": {"Ir1–C2": 2.22, "Ir1–C4": 2.16, "C2–C4": 1.44, "C4–C6": 1.48, "C6–C8": 1.44, "C2–C10": 1.48, "C8–C10": 1.49}, "bader_charge_e": -0.04, "bader_charges_e": {"Ir1": 0.09, "C2": -0.1, "C4": -0.1, "C6": -0.08, "C8": -0.09, "C10": -0.1}, "work_function_eV": {"clean": 5.53, "with_it": 4.54}, "d_band_centre_of_the_bonded_atoms_when_clean_eV": -2.1, "largest_move_of_a_slab_atom_Å": 0.18, "wavenumbers_cm-1": "90 94 106 126 141 163 348 365 390 569 605 742 751 773 798 810 875 897 917 937 968 1022 1035 1219 1243 1287 1328 1358 3038 3076 3093 3097 3104", "poses_and_their_eV_above_it_on_the_structures_mesh": [["Ir to 5 Ir; C to 1 Ir (×3)", 0.0], ["Ir to 5 Ir", 0.08], ["Ir to 5 Ir; C to 1 Ir (×2)", 0.31], ["Ir to 5 Ir; C to 1 Ir (×2)", 0.33]], "structure_Å": "Ir1 0.00 0.00 0.78; C2 -0.16 -1.31 2.56; H3 0.83 -1.41 3.00; C4 -1.02 -0.16 2.67; H5 -0.80 0.73 3.26; C6 -2.40 -0.59 2.36; H7 -3.27 -0.05 2.72; C8 -2.37 -2.00 2.08; H9 -3.22 -2.67 2.19; C10 -0.96 -2.49 2.15; H11 -0.76 -3.47 2.61; Ir(s) -1.06 0.88 -1.41; Ir(s) 1.13 -0.91 -1.41; Ir(s) 1.41 1.68 -0.62; Ir(s) -0.33 -2.63 0.10; Ir(s) -2.51 -0.88 0.17"}, "run_times": ["a search for a fragment's poses with the learned potential PET-MAD (83 atoms): 585 s on 16 vCPUs (AMD EPYC).", "relaxations with a learned potential, and not DFT (83 atoms): 21 s on one shared H100.", "rev-vdW-DF2 relaxation of a slab, 6 runs (72 to 83 atoms): 37 to 341 s each on 16 vCPUs (AMD EPYC, Intel Xeon).", "rev-vdW-DF2 single point on a slab, with a search for lower electronic states, 4 runs (72 to 83 atoms): 23 to 614 s each on 16 vCPUs (AMD EPYC).", "r²SCAN+rVV10 single point on a slab, with a search for lower electronic states, 2 runs (72 to 83 atoms): 120 to 254 s each on 16 vCPUs (AMD EPYC, Intel Xeon).", "optB88-vdW single point on a slab, with a search for lower electronic states, 2 runs (72 to 83 atoms): 48 to 50 s each on 16 vCPUs (AMD EPYC).", "RPBE single point on a slab, with a search for lower electronic states, 2 runs (72 to 83 atoms): 37 to 43 s each on 16 vCPUs (AMD EPYC).", "rev-vdW-DF2 force constants of an adsorbate by finite differences in the DFT code, 2 runs (83 atoms): 599 to 2,140 s each on 16 vCPUs (AMD EPYC, Intel Xeon)."]}